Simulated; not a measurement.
{"formula": "Na2LiCuTe2", "space_group": "Ibam", "property": "effective masses", "method": {"name": "r²SCAN without spin–orbit coupling or phonons, as the bare bands' conductivity masses, averaged over each edge's carriers at 300 K", "program": "The DFT code and BoltzTraP2 26.3.1", "known_error": "In our tests against HSE06 with spin–orbit coupling, r²SCAN's mean masses were 8% off for the electrons of 12 semiconductors and 13% off for the holes of nine, which were mostly too light."}, "notes": ["A carrier's mass is the harmonic mean over directions.", "The distance to the next band is the least at one k-point, among the states within 0.1 eV of the edge.", "Spin–orbit coupling on its heavy atoms can change the masses markedly.", "The remaining notes are on the crystal's structure and ground state.", "r²SCAN puts Cu's and Ag's filled d levels too high, so such a compound's gap is typically 0.6 to 1.1 eV too narrow, and can close.", "With spin–orbit coupling a gap in r²SCAN is usually too narrow, so it needn't be nearer the real one than the gap without."], "structure": {"cell": {"a": 6.279, "b": 14.357, "c": 6.269}, "sites": [["Na", "8j", 0.2438, 0.3328, 0], ["Li", "4a", 0, 0, 0.25], ["Cu", "4b", 0.5, 0, 0.25], ["Te", "8j", 0.2432, 0.6114, 0]], "relaxed_in": "r²SCAN", "starting_structure": "a calculated one from the Alexandria database"}, "values": {"electron_mass_mₑ": 0.2, "electron_masses_by_direction_mₑ": {"along c": 0.2, "along b": 0.2, "along a": 0.21}, "electron_density_of_states_mass_mₑ": 0.2, "effective_density_of_conduction_states_at_300_K_per_cm3": 2.2e+18, "conduction_bottom_at": "Γ", "distance_to_the_next_conduction_band_eV": 0.43, "hole_mass_mₑ": 0.86, "hole_masses_by_direction_mₑ": {"along c": 0.65, "along a": 0.69, "along b": 2.0}, "hole_density_of_states_mass_mₑ": 1.1, "effective_density_of_valence_states_at_300_K_per_cm3": 2.8e+19, "valence_top_at": "Γ", "distance_to_the_next_valence_band_eV": 0.06}, "ground_state": {"method": "r²SCAN", "program": "dft", "energy_above_hull_meV_per_atom": 20, "magnetic_order": "none"}, "run_times": {"this_property": ["r²SCAN single point with band energies (12 atoms, 32 k-points, bands at 40 k-points): 22 s on 4 vCPUs (Intel Xeon).", "r²SCAN single point with band energies, 5 runs (12 atoms, 32 k-points): from 6 s (bands at 167 k-points) to 28 s (bands at 320 k-points) on 16 vCPUs, summing to 96 s.", "BoltzTraP2, band interpolation and Boltzmann transport (12 atoms, 5 bands, 637 irreducible k-points): 18 s on 4 vCPUs (AMD EPYC).", "Together these used 28 vCPU-minutes."]}}